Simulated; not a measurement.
{"formula": "Mg8PdGa2", "space_group": "C2/m", "property": "plasma frequency and Fermi velocity", "method": {"name": "r²SCAN", "program": "The DFT code and BoltzTraP2 26.3.1", "known_error": "In our tests on 28 metals, its plasma frequencies missed the measured ones by 13% in the median and were mostly too high, most of all in the magnets Fe and FeSn, at 1.7 and 2.6 times the measured."}, "notes": ["BoltzTraP2 interpolated the bands from 2071 irreducible k-points. The sums over the Fermi surface are at 300 K, without spin–orbit coupling. The plasma frequency is Drude's, unscreened. All electrons are taken to have one mean free path λ, which isn't calculated. Correlations that make electrons heavier are left out."], "values": {"plasma_frequency_eV": 4.97, "rms_fermi_velocity_1e5_m_per_s": 7.91, "resistivity_times_mean_free_path_1e-16_ohm_m2": 16.8, "lowest_plasma_frequency_eV": 4.44, "highest_plasma_frequency_eV": 5.33, "resistivity_times_mean_free_path_along_best_axis_1e-16_ohm_m2": 14.9, "resistivity_times_mean_free_path_along_worst_axis_1e-16_ohm_m2": 20.0}, "structure": {"cell": {"a": 15.504, "b": 4.577, "c": 6.692, "beta": 113.96}, "sites": [["Mg", "4i", 0.0997, 0, 0.4345], ["Mg", "4i", 0.1614, 0, 0.9297], ["Mg", "4i", 0.3133, 0, 0.7362], ["Mg", "4i", 0.4789, 0, 0.2126], ["Pd", "2a", 0, 0, 0], ["Ga", "4i", 0.3204, 0, 0.3239]], "relaxed_in": "r²SCAN", "starting_structure": "a calculated one from the Alexandria database"}, "ground_state": {"method": "r²SCAN", "program": "dft", "energy_above_hull_meV_per_atom": 23, "magnetic_order": "none"}, "notes_on_the_results": {"notes": ["The plasma frequency is 5.33 eV at 11° from a, 5.09 along b and 4.44 at 11° from the normal to the ab plane, with a root mean square of 4.97. On their own k-mesh, these sums have 0.30 states per eV and atom at the Fermi level.", "The resistivity times λ is 14.9 × 10⁻¹⁶ Ω m² at 11° from a, 16.3 along b and 20.0 at 11° from the normal to the ab plane, with a harmonic mean of 16.8."]}, "run_times": {"this_property": ["r²SCAN single point with band energies, 7 runs (11 atoms, 192 k-points): from 12 s (bands at 257 k-points) to 51 s (bands at 2,071 k-points) on 16 vCPUs, summing to 2.3 min.", "BoltzTraP2, band interpolation and Boltzmann transport, 4 runs (11 atoms, 6 bands): from 8 s (102 irreducible k-points) to 25 s (2,071 irreducible k-points) on 4 vCPUs (AMD EPYC), summing to 50 s.", "Together these used 40 vCPU-minutes."]}}